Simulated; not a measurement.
{"film": "amorphous In₂O₃", "defect": "one added H", "method": "Plane-wave PAW DFT in VASP 6.6.1, with the potentials In_d, Ga_d_GW, Zn, O and H, at 450 eV, in a periodic amorphous cell of about 72 metal atoms, made self-consistent at the one k-point (¼, ¼, ¼). Each run begins with a rough one in PBEsol, which in a charged cell gives a BRMIX warning, as it starts from neutral atoms. Every run is a single point at a structure that r²SCAN relaxed in our DFT code, in a cell that a learned potential had quenched. A defect's structure is a minimum from a search about one site. It needn't be the lowest there, nor its charge the stable one. The cell has one defect for about 100 O, and a uniform background cancels any charge. Its O are matched to the perfect film's by the least movement, which also names any vacant site, and a distance from the defect is from the nearest of that site and its H. r²SCAN and LAK are meta-GGAs, and HSE06 is a screened hybrid. A shift is a core electron's binding energy, as XPS sees it, less its element's mean in the perfect cell. An initial-state shift has no hole, and is that of the depth of r²SCAN's 1s level, for the metals too. A shift with the hole comes from the cost in total energy of taking an electron from one atom's O 1s, In 3d, Ga 2p or Zn 2p shell and out of the cell, while the valence electrons relax, without spin, and the atoms and the other core electrons are held. That cost less the 1s level's depth is set against its mean over eight O, or two atoms of that metal, drawn at random from the perfect cell, and the difference is added to the initial-state shift. A defect's cell is aligned with the perfect one on the levels of the half of the atoms that lie furthest from the defect. The atoms described are any hydroxyl's O, the nearest metal to any H on metal and, where electrons are trapped, the nearby metal or pair of metals whose spheres gain most s electrons in r²SCAN. Beside an H, those must also match the metals that hold the electrons in our DFT code. If that leaves no O or no metal, the most changed one is added, which is that within 4 Å whose 1s level the defect moves most, up or down. In, Ga and Zn count as bonded to O within 2.65, 2.35 and 2.5 Å, and to H within 2.45, 2.2 and 2.25, and H to O within 1.3.", "film's_making": "The film is modelled by 7 cubic, periodic and stoichiometric cells of 180 atoms, with no surface and no hydrogen of their own. A learned potential cooled each from a melt, at 30 K/ps from 1,900 to 700 K, at no pressure. Most compositions were cooled more slowly, but those like this one then tend to crystallise. 5 more of this film's cells were dropped for beginning to crystallise. r²SCAN relaxed the cells to zero pressure, though a cube keeps a shear stress of about 1 GPa, and aged them: it put a vacancy (neutral, and +2) or a proton at each O, or a hydride beside each metal atom, relaxed, undid that and relaxed again, and kept any form that was over 0.04 eV lower with no O–O or metal–metal bond. A wider search can still find lower ones. A sputtered or ALD film isn't made so, and its structure may differ.", "known_errors": "An initial-state shift can have the wrong sign beside a defect: in our first 450 or so defects, r²SCAN's hole added 0.4 to 1.0 eV at a hydroxyl, and took 0.3 to 1.0 eV from a metal with trapped electrons, 0.2 ± 0.1 from a hydride's metal and 0.1 ± 0.2 from an O beside a vacancy. Beside a charged defect that was alone, with no free carriers, the shifts would be roughly 0.2 eV higher for each positive charge and lower for each negative one, which can be 100% of them, and that isn't added. The few drawn atoms leave the zero of the shifts with a hole unsure by about 0.04 eV, or 8% of a shift of 0.5 eV. In five defects' cells, a cutoff of 600 eV or four k-points moved r²SCAN's shifts by at most 0.01 eV, or 2% of their mean size. Between gases, such shifts were within about 5% of those of PySCF with all electrons, though each metal had only two or three gases. No larger cell was tried, and no second code has repeated a film.", "lab_check": "Against hydroxyls' measured O 1s shifts in eight crystalline hydroxides and oxyhydroxides, r²SCAN's were 14% (0.16 eV) off on average, mostly too small, which passes our bar of 25%. LAK's and HSE06's were 12% off. In amorphous InGaZnO₄, ZnGa₂O₄ and ZnAl₂O₄, seven separations of O 1s from a metal's line, less the same in that metal's own oxide, were 92% (0.23 eV) off in r²SCAN, which misses that bar, though the sources themselves scatter by 0.1 to 0.3 eV. The shifts of metal–metal bonds in GaSe and InSe had the right sign and were 33% too small, but are too few for a test. No shift at a vacancy or a hydride was checked.", "series": "XPS shifts: added H atoms in amorphous In₂O₃", "cell": {"name": "cell 5, site 128", "atoms_with_no_defect": "In72 O108", "side_Å": 13.43, "film's_density_g/cm³": 6.77}, "charge": "−1", "hydrogen_is": "a hydroxyl", "atoms_within_4_Å_of_the_defect_or_described_below,_by_their_numbers_in_this_cell,_xyz_in_Å": "H 180: 0.00 0.00 0.00; O 78: -0.29 0.99 0.02; O 160: 0.81 -1.33 0.10; In 42: 1.80 1.62 0.63; In 8: -0.89 -2.24 0.97; O 144: -1.76 -0.37 1.92; In 4: -1.36 1.71 -1.75; In 58: -1.83 1.71 1.53; O 145: 1.75 0.49 2.39; O 177: 2.76 0.89 -1.12; O 126: -2.14 -0.05 -2.46; In 6: 2.32 -1.53 1.81; O 128: 0.45 -2.02 2.75; In 34: 1.26 -2.94 -1.27; O 95: 0.39 2.73 -2.14; O 79: 0.78 -1.74 -3.01; O 150: -2.82 -2.20 0.19; In 16: -0.23 -0.21 3.57; In 70: 1.72 1.27 -2.97; O 86: -2.67 2.52 -0.29; O 100: -0.61 -3.71 -0.67; In 2: 0.94 4.04 -0.53", "about_this_form": ["A wider search in r²SCAN has since found a lower form at this site and charge.", "In r²SCAN this form's highest filled level lies over the conduction edge or within 0.3 eV of it, so in a larger cell the band may take its electrons.", "Its H is bonded as at charge +1, and metals nearby trap the two further electrons. Except in Ga-rich films with no In, such forms nearly always lie over their site's form at +1 in HSE06, even with the Fermi level at the conduction edge."], "atoms": [{"line": "O 1s of atom 78", "is": "a hydroxyl's O", "neighbours_(and_how_many_O_each_metal_has)": "In at 2.20 Å (5 O), In at 2.27 Å (4 O), In at 2.27 Å (6 O); H at 1.028 Å", "from_the_defect_Å": 1.03, "in_the_perfect_film": "In at 2.07 Å (5 O), In at 2.15 Å (5 O), In at 2.21 Å (6 O), In at 2.30 Å (6 O)", "moved_from_there_Å": 1.87, "initial-state_shift_in_r²SCAN_eV": 0.47, "of_which_the_change_from_the_perfect_film_eV": 0.24, "shift_with_the_hole_eV": {"r²SCAN": 0.84, "LAK": 0.91, "HSE06": 0.78}}, {"line": "In 3d of atom 2", "is": "a metal with a share of the trapped electrons", "neighbours": "O at 2.08, 2.09, 2.15 and 2.47 Å; nearest metal In at 2.82 Å", "from_the_defect_Å": 4.18, "in_the_perfect_film": "O at 2.06, 2.08, 2.15, 2.25 and 2.30 Å; nearest metal In at 3.13 Å", "moved_from_there_Å": 0.18, "s_electrons_gained_in_r²SCAN": 0.12, "initial-state_shift_in_r²SCAN_eV": 0.44, "of_which_the_change_from_the_perfect_film_eV": -0.12, "shift_with_the_hole_eV": {"r²SCAN": -0.28, "LAK": -0.34, "HSE06": -0.34}}, {"line": "In 3d of atom 42", "is": "a metal with a share of the trapped electrons", "neighbours": "O at 2.09, 2.13, 2.27 and 2.29 Å; nearest metal In at 2.82 Å", "from_the_defect_Å": 2.5, "in_the_perfect_film": "O at 2.07, 2.10, 2.10, 2.14 and 2.38 Å; nearest metal In at 3.09 Å", "moved_from_there_Å": 0.9, "s_electrons_gained_in_r²SCAN": 0.1, "initial-state_shift_in_r²SCAN_eV": 0.49, "of_which_the_change_from_the_perfect_film_eV": 0.19, "shift_with_the_hole_eV": {"r²SCAN": -0.21, "LAK": -0.27, "HSE06": -0.27}}], "other_atoms_within_4_Å": {"columns": "the atom (and its neighbours), its distance from the defect in Å, its initial-state shift in r²SCAN, and the change in that from the perfect film, in eV", "rows": ["O 160 (In3, was In4) 1.56 -0.71 -0.45", "In 8 (6 O) 2.60 -0.51 -0.14", "O 144 (In4) 2.63 -0.45 -0.28", "In 4 (5 O, was 4 O) 2.80 -0.01 -0.52", "In 58 (6 O) 2.94 0.36 0.31", "O 145 (In4) 3.00 0.26 0.27", "O 177 (In3, was In4) 3.11 0.03 -0.18", "O 126 (In3) 3.26 -0.18 -0.17", "In 6 (6 O) 3.31 -0.32 -0.16", "O 128 (In4) 3.44 -0.40 -0.14", "In 34 (6 O) 3.45 -0.15 -0.28", "O 95 (In3, was In4) 3.49 -0.07 -0.78", "O 79 (In3, was In4) 3.56 -0.54 -0.43", "O 150 (In3) 3.58 -0.60 -0.14", "In 16 (6 O) 3.58 -0.35 -0.02", "In 70 (5 O, was 6 O) 3.66 0.02 0.08", "O 86 (In4) 3.68 0.19 -0.15", "O 100 (In4, was In3) 3.82 -0.48 -0.25"]}, "initial-state_shifts_in_r²SCAN_of_the_cell's_107_O_other_than_a_hydroxyl's": {"mean_change_from_the_perfect_film_of_the_11_within_4_Å_eV": -0.25, "greatest_eV": {"here": 0.73, "at_the_same_sites_in_the_perfect_film": 0.71}, "number_over_+0.8_eV": {"here": 0, "at_the_same_sites_in_the_perfect_film": 0}}, "rough_addition_to_the_shifts_beside_the_defect_if_it_were_alone,_with_no_background_or_free_carriers,_as_a_point_charge_in_the_film's_calculated_static_permittivity_eV": -0.16, "mean_seconds_for_one_hole_on_16_vCPUs,_with_the_last_two_starting_from_r²SCAN's_orbitals": {"the start in PBEsol": 209, "r²SCAN": 362, "LAK": 497, "HSE06": 2085}, "run_times": ["r²SCAN ground state, with core levels and field gradients, in VASP, 2 runs (180 to 181 atoms): 365 to 911 s each on 16 vCPUs (AMD EPYC).", "single points with a core hole in r²SCAN, then LAK, then HSE06, in VASP, 3 runs (181 atoms): 3,109 to 3,224 s each on 16 vCPUs (AMD EPYC).", "LAK ground state, with core levels and field gradients, in VASP (181 atoms): 961 s on 16 vCPUs (AMD EPYC).", "HSE06 ground state, with core levels and field gradients, in VASP (181 atoms): 3,041 s on 16 vCPUs (AMD EPYC)."]}